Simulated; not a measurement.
{"property": "core-level binding energies and their shifts (XPS)", "surface": "Si(100)-(2×1), with one H on each dimer atom", "species": "SiF2 (silicon difluoride), after a reaction on the surface. Its Si is bonded to 2 Si of the surface. It has gone into one of the slab's bonds. Within the slab 1 Si–Si bond opened.", "structure_from": "r²SCAN+rVV10 in our DFT code relaxed it, after a search with a learned potential. That search was for the whole adsorbate and met this product on the way, so other products may lie lower, and the barrier to it wasn't calculated. In that functional it lies at -1.95 eV from the clean slab and the free adsorbate.", "series": ["Core levels of the products of the adsorption of SiF2 on the metals, nitrides and oxides that meet in selective deposition, changing the surface", "Core levels of the products of the adsorption of SiF2 on Si(100), changing how the surface is ended"], "slab": "The slab was cut from the bulk crystal, with 7 atomic layers and an H-capped back. The lowest 2 layers and their H are held. Here its cell has 57 Si, 24 H and 2 F in all, on 1.18 nm², which makes 0.85 of the added species per nm². This is the flat monohydride, whereas a wafer that was last cleaned in HF is rougher and richer in H.", "definition": "A binding energy is the energy that takes one electron out of that atom's core shell, with the other electrons relaxed and the nuclei held, as in the main line of an X-ray photoelectron spectrum (XPS). It counts from the clean face's vacuum level, with the substrate's own lines held where they are on the clean face, as spectra are aligned in practice. A measured spectrum counts from the sample's Fermi level, and so lies several eV lower, so it's the distances between the lines here, the substrate's included, that compare with one. A shift is this line less the other, so that a positive one is a higher binding energy. Its initial-state part is the change in the depth of the shell's Kohn–Sham level without a hole, and its final-state part is the rest, which is negative where the hole is better screened. Satellites, multiplets and vibrations are left out.", "method": "Plane-wave PAW DFT in VASP 6.6.1, in r²SCAN, HSE06 and PBEsol, all on that one structure, with a cutoff of 450 eV, real-space projectors, Gaussian smearing of 0.05 eV, a shifted 2×2 mesh, and the Coulomb kernel cut off across the vacuum. The PAW files are Si_GW, H and F. Each energy is the difference of two self-consistent total energies, with and without the hole (ΔSCF). The hole is spherical and has no spin, and the rest of the core is frozen. The runs have no spin. The electron leaves the slab. Our own classical correction turns the thin slab, with a hole in every cell, into a thick solid with one hole. It treats the hole as a charge in a layered dielectric (after Komsa and Pasquarello, Phys. Rev. Lett. 110, 095505, 2013), whose permittivity is the slab's own answer to a field in r²SCAN. With a hole the bands' fillings are held, with few or no empty bands, so VASP's warnings of too few bands and of their order are expected. The energy is minimised until a step gains under 3 meV, or for at most 16 steps (twice, if those still gain over 30), in PBEsol from the ground state's orbitals, and then in each other functional from the last one's. That aims at the state which grows out of the ground state, though where the hole pulls an empty level down, electrons can drift into it. HSE06 took one point of that mesh, plus r²SCAN's change from there to the whole mesh. Charges are Bader's, from critic2, and count the hole's own. They're only a rough guide to a shift, since a hole makes its atom's basin swell, and the border between two atoms of one element moves easily. So a species' gain of Bader electrons overstates what the hole draws from the slab, most of all where its atom is bonded to the surface. A bond here is a distance within about 0.4 Å of the sum of two covalent radii.", "scale": "The calculation gives only differences, so each functional is made to match one measured line of each element, which no shift depends on: Si 2p3/2 at 107.1 eV in SiH4 gas (our estimate from the 107.3 eV that Ozaki et al., 2016 give for Si 2p, which we take for the doublet's centre); F 1s at 694.31 eV in HF gas (as given by Beach, 1985).", "known_errors": "Our lab check was on bare and ended faces of Si, Ge, diamond and SiC, small organic molecules on Si and Ge, and bare III–V faces. r²SCAN missed 31 measured shifts between two lines of one element in one sample by 0.12 eV on average, or 25% of their mean size (HSE06 by 0.12 eV and PBEsol by 0.14 eV), and by 0.6 at most, and had the right sign in 24 of the 25 of 0.2 eV or more. It missed 6 distances between lines of unlike elements by 0.17 eV on average, or 0.06% (HSE06 by 0.16 eV and PBEsol by 0.24 eV), and by 0.3 at most. In a change of those from one species or surface to another it missed by 0.23 eV, or 25% of the changes' mean size. That met our own marks. It had no case like this one, with such a species on this sort of substrate, so these values' errors may be larger. On the molecules by which we chose the PAW files, r²SCAN's shifts differed on average from those of all-electron PySCF, whose whole core relaxes, by 0.18 eV for Si (7%; 6 molecules; 0.11 eV in the final-state part alone) and 0.03 eV for F (3%; 8 molecules; 0.01 eV in the final-state part alone). In tests on a few insulators and semiconductors, a line moved by 0.03 eV on average and 0.16 at most with the holes twice as far apart, at the same coverage (21 holes, in PBEsol); by 0.03 eV on average and 0.10 at most with a thicker slab (9 holes, in PBEsol); by 0.01 eV on average and 0.08 at most with a finer k-mesh (15 holes, in PBEsol); by 0.03 eV on average and 0.13 at most with a cutoff of 600 eV and exact projectors (9 holes, in r²SCAN). No shift of a surface species from a free molecule was checked against measurements, and such a one also has the error of the face's vacuum level. The lines are for this coverage, and include the field of the species in the other cells. In three PBEsol tests outside metals, a quarter of the coverage moved a line by 0.14 to 0.37 eV, or 14 to 27% of the species' change to the vacuum level. A line also depends on its structure: bonds 0.02 Å shorter moved one molecule's Hf 4f by 0.22 eV.", "substrate": {"about": "Its own lines are of a hole on one atom near the clean slab's middle, which is only 4 Å under its outermost atoms, moved by their initial-state shifts to the mean of that element's atoms there.", "binding_energy_eV": {"Si 2p3/2": {"r²SCAN": 103.85, "HSE06": 103.91, "PBEsol": 103.99}}, "standard_deviation_of_those_atoms'_levels_in_r²SCAN_eV": {"Si": 0.17}, "electronic_permittivity_in_the_slab's_middle_in_r²SCAN": 11.1, "change_of_the_vacuum_level_from_the_clean_face's_in_r²SCAN_eV": 0.36}, "lines": [{"line": "Si 2p3/2", "atom": "Si1", "which_is": "Si in F2Si, bonded to 2 F, and to 2 Si of the surface", "atoms_like_it_with_itself": 1, "bond_lengths_ang": {"F": [1.6, 1.6], "surface Si": [2.34, 2.34]}, "height_over_the_clean_face's_outermost_heavy_atom_ang": 1.5, "binding_energy_eV": {"r²SCAN": 106.29, "HSE06": 106.34, "PBEsol": 106.19}, "shifts": [{"from": "the substrate's own line", "eV": {"r²SCAN": 2.44, "HSE06": 2.43, "PBEsol": 2.2}, "initial-state_part_in_r²SCAN_eV": 1.36, "final-state_part_in_r²SCAN_eV": 1.08}, {"from": "free SiF2's Si bonded to 2 F", "eV": {"r²SCAN": -3.92, "HSE06": -4.01, "PBEsol": -4.0}, "initial-state_part_in_r²SCAN_eV": -0.38, "final-state_part_in_r²SCAN_eV": -3.54}], "in_r²SCAN": {"bader_charge_without_and_with_the_hole_e": [1.62, 0.89], "species'_gain_of_bader_electrons_with_the_hole": 1.5, "correction_for_the_hole's_images_already_included_eV": 2.5}}, {"line": "F 1s", "atom": "F2", "which_is": "F in F2Si, bonded to Si", "atoms_like_it_with_itself": 2, "bond_lengths_ang": {"Si": [1.6]}, "height_over_the_clean_face's_outermost_heavy_atom_ang": 2.4, "binding_energy_eV": {"r²SCAN": 690.79, "HSE06": 690.67, "PBEsol": 690.69}, "shifts": [{"from": "free SiF2's F bonded to Si", "eV": {"r²SCAN": -2.43, "HSE06": -2.44, "PBEsol": -2.52}, "initial-state_part_in_r²SCAN_eV": -0.38, "final-state_part_in_r²SCAN_eV": -2.05}], "in_r²SCAN": {"bader_charge_without_and_with_the_hole_e": [-0.85, -0.04], "species'_gain_of_bader_electrons_with_the_hole": 1.1, "correction_for_the_hole's_images_already_included_eV": 2.74}}, {"line": "Si 2p3/2", "atom": "Si3", "which_is": "surface Si bonded to H and 2 Si, and to Si of the species", "atoms_like_it_with_itself": 2, "bond_lengths_ang": {"H": [1.5], "Si": [2.35, 2.35], "species Si": [2.34]}, "height_over_the_clean_face's_outermost_heavy_atom_ang": 0.1, "binding_energy_eV": {"r²SCAN": 104.1, "HSE06": 104.16, "PBEsol": 104.19}, "shifts": [{"from": "the substrate's own line", "eV": {"r²SCAN": 0.25, "HSE06": 0.25, "PBEsol": 0.2}, "initial-state_part_in_r²SCAN_eV": -0.13, "final-state_part_in_r²SCAN_eV": 0.38}], "in_r²SCAN": {"bader_charge_without_and_with_the_hole_e": [0.59, -0.78], "correction_for_the_hole's_images_already_included_eV": 2.37}}], "agreement_of_the_functionals": {"shifts_whose_sign_they_agree_on": 4, "shifts_whose_sign_they_disagree_on": 0, "their_mean_span": "0.12 eV, or 5% of the shifts' mean size"}, "clean_face's_top_atoms'_binding_energies_in_r²SCAN_eV": ["Si bonded to H and 3 Si, 0.0 Å deep: 104.12", "Si bonded to 4 Si, 1.2 Å deep: 103.87"], "structure": {"about": "In Å, with z along the outward normal. The atoms with lines are numbered, and the rest of the species and the slab's nearest atoms follow.", "cell_ang": [[10.872, 0.0, 0.0], [0.0, 10.872, 0.0], [0.0, 0.0, 22.0]], "atoms": ["Si1 0.00 0.00 0.00", "F2 -0.91 -0.90 0.96", "Si3 1.36 -1.35 -1.34", "F 0.90 0.90 0.97", "H 2.23 -2.23 -0.51", "Si -1.35 1.36 -1.34", "Si -0.05 -2.68 -2.68", "Si 2.69 0.05 -2.68", "H -2.23 2.23 -0.51", "H -1.49 -3.95 -0.06", "H -3.96 -1.49 -0.06", "H 1.50 3.96 -0.06", "H 3.96 1.50 -0.06"]}, "run_times": ["the ground state of a slab in VASP, in PBEsol and then r²SCAN, with its answer to a field (83 atoms): 581 s on 16 vCPUs (AMD EPYC).", "the ground state of a slab in VASP, in PBEsol and then r²SCAN and then HSE06 (83 atoms): 533 s on 16 vCPUs (AMD EPYC).", "a core hole of a slab in VASP, in PBEsol and then r²SCAN, 3 runs (83 atoms): 212 to 249 s each on 16 vCPUs (AMD EPYC).", "a core hole of a slab in VASP, in PBEsol and then r²SCAN and then HSE06, 3 runs (83 atoms): 207 to 308 s each on 16 vCPUs (AMD EPYC, Intel Xeon)."]}